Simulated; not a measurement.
{"formula": "C11H21NO4", "space_group": "P2_1", "property": "refractive index and optical absorption", "method": {"name": "r²SCAN+rVV10 by independent particles, moved to HSE06's gap, without excitons, local fields, phonons or spin–orbit coupling", "program": "dft", "known_error": "In our tests on three crystals of molecules or rare-gas atoms the refractive index was 6 to 9% too high, partly because their relaxed cells are denser than the measured ones."}, "notes": ["The onsets rest on HSE06's gap, which is too narrow in such crystals, and leave out excitons, which lower a real edge and so take back much of that error, or reverse it. In our two tests, that gap lay 0.3 and 0.4 eV above the measured edge of absorption.", "The remaining notes are on the crystal's structure and ground state.", "In a crystal of molecules, the gap in r²SCAN+rVV10 was typically 35 to 45% narrower than by G₀W₀ in our tests."], "structure": {"cell": {"a": 5.638, "b": 11.832, "c": 8.924, "beta": 106.82}, "sites": [["C", "2a", 0.0144, 0, 0.106], ["C", "2a", 0.0446, 0.6819, 0.0431], ["C", "2a", 0.0519, 0.0618, 0.9656], ["C", "2a", 0.1148, 0.5155, 0.3154], ["C", "2a", 0.3151, 0.3452, 0.672], ["C", "2a", 0.3221, 0.0574, 0.9686], ["C", "2a", 0.3254, 0.4537, 0.5822], ["C", "2a", 0.3626, 0.2335, 0.4445], ["C", "2a", 0.3633, 0.3416, 0.3523], ["C", "2a", 0.3775, 0.873, 0.6563], ["C", "2a", 0.4594, 0.2519, 0.6199], ["H", "2a", 0.0182, 0.7255, 0.1443], ["H", "2a", 0.0581, 0.2269, 0.0624], ["H", "2a", 0.092, 0.915, 0.114], ["H", "2a", 0.0797, 0.1519, 0.4894], ["H", "2a", 0.103, 0.0471, 0.2126], ["H", "2a", 0.1225, 0.3192, 0.653], ["H", "2a", 0.1827, 0.4936, 0.9048], ["H", "2a", 0.1519, 0.7638, 0.7076], ["H", "2a", 0.24, 0.6837, 0.0476], ["H", "2a", 0.2077, 0.519, 0.609], ["H", "2a", 0.2521, 0.3262, 0.2324], ["H", "2a", 0.2406, 0.8698, 0.5404], ["H", "2a", 0.3538, 0.1053, 0.8721], ["H", "2a", 0.3798, 0.9699, 0.9616], ["H", "2a", 0.3929, 0.3614, 0.7972], ["H", "2a", 0.344, 0.7739, 0.3506], ["H", "2a", 0.3843, 0.9604, 0.6979], ["H", "2a", 0.4342, 0.0952, 0.078], ["H", "2a", 0.4493, 0.1724, 0.6802], ["H", "2a", 0.482, 0.1733, 0.407], ["H", "2a", 0.5166, 0.4856, 0.6169], ["O", "2a", 0.0201, 0.5985, 0.359], ["O", "2a", 0.1022, 0.4943, 0.1664], ["O", "2a", 0.1141, 0.1908, 0.4009], ["O", "2a", 0.3102, 0.7993, 0.7618], ["N", "2a", 0.2457, 0.4345, 0.4129]], "relaxed_in": "r²SCAN+rVV10", "starting_structure": "a measured one from the Crystallography Open Database"}, "values": {"refractive_index_at_long_wavelengths": 1.59, "electronic_permittivity": 2.52, "refractive_index_at_589_nm": 1.6, "refractive_index_at_589_nm_by_polarisation": {"at 9° from a": 1.58, "along b": 1.61, "nearly perpendicular to the ab plane": 1.61}, "birefringence_at_long_wavelengths": 0.027, "birefringence_at_589_nm": 0.029, "abbe_number": 67, "onset_of_direct_absorption_at_1_per_μm_eV": 6.71, "onset_above_band_gap_eV": 0.04, "onset_of_direct_absorption_at_10_per_μm_eV": 6.86, "direct_absorption_at_589_nm_per_μm": 0, "efficiency_of_an_ideal_solar_cell_0.5_μm_thick_by_direct_absorption_percent": 0.0}, "ground_state": {"method": "r²SCAN+rVV10", "program": "dft", "energy_above_hull_meV_per_atom": 119, "magnetic_order": "none"}, "notes_on_the_results": {"notes": ["Every transition is moved up by 1.12 eV, which makes the least direct gap 6.68 eV, as in HSE06. That is also its band gap, to within 0.02 eV.", "The transition across r²SCAN+rVV10's least direct gap, at Γ, is weak: its Kane energy 2|p|²/m is 0.45 eV, as a mean over polarisations. The first transition at that point whose mean Kane energy is 1 eV or more lies 2.77 eV higher.", "Some polarisation reaches 1 per μm at 6.68 eV, and at 6.93 eV all of them do, a spread of 0.25 eV. The first polarisation lies at 35° from a and the last at 23° from c, 85° apart.", "Up to 14 eV, the mean ε₂, smoothed by 0.1 eV, has peaks of 1.4 at 7.0 eV, 0.48 at 7.7 eV and 0.99 at 8.5 eV.", "The remaining notes are on the crystal's structure and ground state.", "Its volume ends 6% smaller than in the measured structure from which it began. The calculation leaves out thermal and zero-point expansion."]}, "run_times": {"this_property": ["HSE06 single point with band energies (74 atoms, 12 k-points, bands at 9 k-points): 95 s on 16 vCPUs (Intel Xeon).", "r²SCAN+rVV10 single point with independent-particle optics (74 atoms, 36 k-points, 18-point k-mesh for the optics, 257 bands, k·p interpolation between the k-points): 72 s on 16 vCPUs (Intel Xeon).", "r²SCAN+rVV10 single point with independent-particle optics (74 atoms, 36 k-points, 1 k-point for the optics, 117 empty bands): 59 s on 16 vCPUs (Intel Xeon).", "Together these used 60 vCPU-minutes."]}}